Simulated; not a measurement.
{"formula": "BiFeO3", "space_group": "R3c", "property": "thermal expansion", "method": {"name": "the quasi-harmonic approximation to first order (Grüneisen's relation), by finite displacements in r²SCAN+U", "program": "The DFT code for the forces and stresses, with our own scripts for the phonons and their sums", "known_error": "In our test of r²SCAN on 31 insulators without moments, mostly simple and all bonded in three dimensions, the mean coefficient near 300 K was typically 9% from the measured one, and nine in ten were within 20%, while the seven whose axes were compared, all uniaxial, were typically 1 × 10⁻⁶/K off along an axis and 4 at worst, which a crystal that expands more may exceed."}, "notes": ["The phonons are frozen waves at 2 special wavevectors, in supercells of up to 40 atoms, with the crystal pulled and pushed by up to 0.8%.", "The modes and the stiffness are kept as at 0 K, so above 300 K a real crystal's coefficient usually rises further than these do.", "The full quasi-harmonic approximation, which lets the crystal soften as it swells, tends to overshoot in insulators. Here the full approximation takes each frequency as a straight line in the strain. In our test on seven cubic crystals, a fifth to a third of its rise over the first-order value came from that simplification.", "The listed modes are at the volume of 0 K, and their Grüneisen parameters are for pressure from all sides. A single mode's is less sure than a group's, above all at a low frequency.", "Left out are defects, melting and other changes of phase, and any anharmonicity beyond the modes' shift with strain.", "The spins are held in their order of 0 K at every temperature, so the change of volume as that order is lost, as in Invar, is left out too, as is their heat capacity.", "Heat's excitation of an ion's low-lying d or f levels isn't calculated, so where such levels are unequally filled the axes can be far off.", "A mean coefficient is over the directions, and at one temperature unless a range is named. The bulk moduli are Reuss's bound. Those at 0 and 300 K are the static lattice's at those temperatures' volumes, so they have only the softening that comes from swelling. The modes are grouped by frequency, and their Grüneisen parameters are weighted by heat capacity. Those, the thermal pressures and any compliances are at the volume of 0 K with zero-point motion, and the mean coefficient is the thermal pressure over three times the modulus there.", "Wavevectors q are in the reciprocal axes of the conventional cell.", "The vibrations are calculated without spin–orbit coupling, which can shift them with such heavy atoms.", "The remaining notes are on the crystal's structure and ground state.", "In our tests on oxides, the gap in r²SCAN with a U missed measured ones by 0.5 eV on average, and was about as often too wide as too narrow.", "r²SCAN+U can choose the wrong magnetic order, or give one to a crystal that really has none."], "structure": {"cell": {"a": 5.587, "c": 13.907}, "sites": [["Bi", "6a", 0, 0, 0], ["Fe", "6a", 0, 0, 0.2207], ["O", "18b", 0.1094, 0.352, 0.2853]], "relaxed_in": "r²SCAN+U (U = 2.5 eV on Fe)", "starting_structure": "a measured one from the Crystallography Open Database"}, "values": {"mean_linear_expansion_at_300_K_1e-6_per_K": 9.0, "expansion_by_axis_at_300_K_1e-6_per_K": {"a": 7.1, "b": 7.1, "c": 12.9}, "thermal_pressure_by_axis_at_300_K_MPa_per_K": {"a": 3.0, "b": 3.0, "c": 2.6}, "compliances_at_0_K_per_TPa": {"S11 + S12": 3.2, "S13": -0.95, "S33": 7.06}, "mean_linear_expansion_by_temperature_1e-6_per_K": {"100 K": 5.8, "200 K": 8.0, "300 K": 9.0, "400 K": 9.5, "500 K": 9.8, "700 K": 10.0, "1000 K": 10.1, "1300 K": 10.2}, "mean_linear_expansion_from_300_to_1000_K_1e-6_per_K": 9.9, "fully_quasi_harmonic_expansion_at_300_K_1e-6_per_K": 9.9, "mean_gruneisen_parameter_at_300_K": 1.03, "mean_frequency_by_third_of_the_modes_cm-1": {"lowest": 115, "middle": 286, "highest": 486}, "gruneisen_parameter_by_third_of_the_modes": {"lowest": 1.6, "middle": 0.8, "highest": 0.5}, "part_of_mean_expansion_by_third_of_the_modes_1e-6_per_K": {"lowest": 5.5, "middle": 2.3, "highest": 1.2}, "thermal_pressure_at_300_K_MPa_per_K": 2.8, "zero_point_swelling_percent_of_volume": 0.48, "volume_at_300_K_Å3_per_atom": 12.66, "density_at_300_K_g_per_cm3": 8.21, "static_bulk_modulus_GPa": 107, "bulk_modulus_at_0_K_GPa": 103, "bulk_modulus_at_300_K_GPa": 99, "heat_capacity_at_constant_pressure_at_300_K_J_per_K_mol_atoms": 20.7, "specific_heat_at_300_K_J_per_g_K": 0.331, "calculated_wavevectors": [{"at": "q = (0, 0, 3/4)", "percent_of_zone": 25.0, "modes_as_cm-1_and_gruneisen_parameter": [[34, 5.5], [34, 5.5], [76, 1.0], [76, 3.5], [76, 3.5], [104, 0.2], [156, 0.1], [156, 0.1], [189, 1.34], [237, 0.76], [237, 0.76], [241, 3.24], [258, 2.05], [264, 1.09], [264, 1.09], [277, 0.76], [277, 0.76], [291, 1.59], [358, -0.62], [358, -0.62], [381, -0.22], [381, -0.22], [439, 1.29], [439, 1.29], [484, -0.52], [493, 1.59], [493, 1.59], [501, -0.64], [595, 0.91], [646, 0.83]]}, {"at": "q = (0, 1/2, 1/4)", "percent_of_zone": 75.0, "modes_as_cm-1_and_gruneisen_parameter": [[56, 5.3], [59, 2.5], [70, 0.2], [72, 0.9], [94, 0.2], [99, 0.7], [152, 0.0], [170, 1.66], [188, 1.55], [199, 0.65], [228, 1.25], [233, 0.46], [244, 1.74], [256, 0.47], [279, 1.03], [295, 1.14], [298, 1.02], [321, -0.1], [351, 0.18], [359, -0.55], [366, -0.57], [393, -0.74], [438, 0.95], [447, 1.3], [467, 0.78], [491, 1.53], [507, 0.52], [517, 0.41], [610, 0.79], [625, 0.87]]}]}, "measured": ["The measured bulk modulus is 100 ± 6 GPa, at room temperature, by x-ray diffraction under pressure, on a powder (Zhang et al., arXiv:1308.6340, 2013).", "Measured: bulk modulus 100 GPa (powder, synchrotron XRD in a diamond anvil cell at room temperature).", "Measured: density 8.4 g/cm³.", "Measured: density 8.39 g/cm³ (polycrystal, X-ray).", "Measured on BiFeO3 (R3c): linear thermal expansion coefficient 19 10⁻⁶/K (out-of-plane, polycrystalline film on Pt/Si substrate, under in-plane compressive stress, XRD).", "Measured on BiFeO3 (R3c): linear thermal expansion coefficient 19 10⁻⁶/K (out-of-plane, polycrystalline film under in-plane compressive stress from Si substrate, XRD lattice spacing).", "Measured: volume 12.46 Å³/atom (298 K, diffraction).", "Measured: volume 12.48 Å³/atom (diffraction)."], "ground_state": {"method": "r²SCAN+U", "program": "dft", "energy_above_hull_meV_per_atom": 4, "magnetic_order": "antiferromagnetic"}, "notes_on_the_results": {"notes": ["As a check, a set that samples the zone more coarsely (3 special wavevectors, in supercells of up to 20 atoms) gives a mean coefficient of 8.8 × 10⁻⁶/K and a mean Grüneisen parameter of 1.01. Along an axis the two sets' coefficients differ by up to 0.3 × 10⁻⁶/K. Both sets were chosen by the learned potential PET-OMat, which gives 10.7 × 10⁻⁶/K for the mean coefficient, on a structure that the potential relaxed and DFT didn't.", "In the coarser set of wavevectors, the Grüneisen parameters of the groups of modes differ by up to 0.14, and their mean frequencies by up to 1%.", "Modes with a negative Grüneisen parameter cancel 6% of what the rest adds to the mean coefficient. In the coarser set that share is 7%.", "In DFT the crystal has no imaginary mode at the wavevectors that were calculated for these numbers, near the volume that zero-point motion gives it. It is stable throughout the zone in the learned potential PET-OMat, on a structure that the potential relaxed and DFT didn't.", "A separate calculation of its harmonic spectrum, by frozen waves, found no imaginary mode at its own wavevectors."]}, "run_times": {"this_property": ["The learned potential PET-OMat, relaxation, and quasi-harmonic phonons in supercells (10-atom unit cell): 52 s on 4 vCPUs (AMD EPYC).", "r²SCAN+U single point, 18 runs (10 atoms, 6×6×6 k-mesh, spin-polarised): 22 to 30 s each on 4 vCPUs (AMD EPYC), summing to 7.7 min.", "r²SCAN+U single point, 220 runs (spin-polarised): from 16 s (20 atoms, 64 k-points) to 2.3 min (40 atoms, 40 k-points, 529 eV cutoff) on 16 vCPUs (AMD EPYC), summing to 2.9 h.", "Together these used 46 vCPU-hours."]}}